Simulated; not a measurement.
{"property": "XPS core-level shifts at a defect", "host": "zinc-blende GaAs", "formula": "GaAs", "space_group": "F-43m", "defect": "O on a site of As next to O on a site of As", "symbol": "O_As–O_As(+2)", "charge": 2, "series": ["Core-level shifts of O in zinc-blende GaAs", "Core-level shifts of the host's atoms around a guest on a site of As next to O on a site of As in zinc-blende GaAs"], "method": "Every value is calculated by DFT, and not measured, in the plane-wave PAW program VASP 6.6.1. The cell has 216 sites, on a lattice from r²SCAN in our DFT code, with one mean-value k-point, a cutoff of 410 eV, a finer grid for the density than usual and the PAW files As_GW, Ga_GW and O. The Ga that gets a hole has Ga_d_GW instead, whose d shell is in the valence, both with the hole and without, but not in the relaxation or the table of atoms. The start is the lowest state of this charge in an earlier search of many sites, shapes and spins, in r²SCAN and HSE06. Its relaxation is in the meta-GGA r²SCAN, as a closed shell. That state's bonds, charges and core levels are used to choose at most three atoms, within 5.5 Å of the defect. On that structure, r²SCAN, the screened hybrid HSE06 and the GGA PBEsol give each one's binding energy as the difference of two total energies (ΔSCF), without and with a whole core hole. Its electron leaves the cell, the valence electrons relax, and the atoms and the other core electrons are held. The hole has no spin, and there is no spin–orbit coupling. Such an energy holds a constant of the PAW file, so only its shift is given, from a reference in the same supercell. Our own code aligns each cell with the perfect one by its far atoms' core levels, and takes out the potential of a charged defect's images, as Kumagai and Oba's point charges (Phys. Rev. B 89, 195205) in the crystal's calculated static permittivity. Bader charges are from critic2, with the smooth valence density summed in the whole density's basins, so they can differ from all-electron ones. The warm-ups start from neutral atoms' density, which in a charged cell draws a harmless warning from VASP's mixer (BRMIX).", "definitions": "A positive shift is to a higher binding energy. It's that between two peaks of one sample, with one Fermi level, in the limit of few defects. A defect that moves the Fermi level also moves all the peaks together, which isn't counted. A charged defect's own potential is counted, with no screening by free carriers or by a nearby defect of the other sign. The initial-state part is from the Kohn–Sham core level in the ground state, and the screening part is the rest, which is negative where the electrons screen the hole better than at the reference. The final state is the one that an SCF with a closed shell reached, and there are no satellites, widths or intensities. Few atoms lie beside a dilute defect, so a shift doesn't show that its peak could be seen. A small v is a vacancy.", "lab_check": "This method missed its lab check, whose mark was a mean miss of 25%. On 36 shifts of a host's atom with one or two known bonds changed, r²SCAN's mean miss was 0.63 eV, or 56% of the measured shifts' mean size (59% in HSE06 and 52% in PBEsol). Of the 34 that were measured at 0.3 eV or more, it gave 33 the right sign and 1 almost no shift, but it gave the smaller shift of Si–H in silicon the wrong sign. All are lines of O, C, Si, Ge or As, so no metal's line was checked, and none was measured at a lone defect in a bulk crystal. They are of the same bond at a surface, at an interface or in a film, where its strain, screening and charge differ. Our shift was too large in 13 of the 14 where our defect was charged (mostly O–H), and too small in 15 of the 22 where it was neutral. On 6 shifts between two forms of a guest, mostly in heavily doped or implanted samples, r²SCAN's mean miss was 2.55 eV (89%), with every sign right. Most of that miss is from two shifts in SiO₂ between forms of opposite charge, which it made about 2.5 times too large.", "known_error": "In our tests in r²SCAN, a cell about twice as large moved 35 shifts at 16 charged defects by a mean 0.02 eV (1.5% of their mean size) and at most 0.08, and 12 shifts at 6 neutral ones by a mean 0.04 eV (6%) and at most 0.15, at a deep defect in silicon. A cutoff of 600 eV with harder PAW files for the light elements moved 20 shifts by a mean 0.01 eV (0.7%). Like atoms' core levels in the perfect cells differ by up to 0.04 eV, and mostly by under 0.01, so a shift of under 0.1 eV means little. Searching 61 defects again, with three times the random moves, found a lower state at 7 of their 183 stable charges (4%).", "notes": ["With one k-point, atoms that should be alike beside a deep defect in silicon can differ in their places and shifts, and the most shifted of them is the one given. This host's narrow gap probably gives it the same error.", "r²SCAN gives the Ga with one O at GaAs's neutral interstitial O a 2p shift of −0.21 eV, but the 3d shifts measured at oxidised GaAs have the other sign, at +0.45 and +1.0 eV (Landgren 1984, 10.1116/1.582823). That isn't in the lab check's score, as the number of O on those Ga is unsure.", "This PAW file for As freezes the shallow 3d shell that holds the hole, which can put its shifts off, above all beside O or F. "], "lines": [{"line": "O 1s", "atom": "O1", "which": "the defect's own O", "neighbours_in_r²SCAN": "3 Ga at 1.98 to 2.03 Å", "Bader_charge_in_r²SCAN_e": -1.17, "against": "the line of O_As(+1) in the same crystal", "note": "With the hole in the reference the far atoms feel only part of the charge that they do of a hole in the perfect crystal (73% in PBEsol). So some charge may have fallen towards that hole, or another final state may lie close by, and this shift is less sure.", "shift_eV": {"r²SCAN": 0.21, "HSE06": 0.22, "PBEsol": 0.2}, "agreement_between_methods": "The three methods agree on the sign. They span 0.02 eV, or 10% of their mean size.", "parts_in_r²SCAN_eV": {"initial_state": 0.14, "screening": 0.07}, "alignment_and_images_included_in_r²SCAN_eV": 0.12, "reference_sites_in_r²SCAN": [{"neighbours": "3 Ga at 2.02 Å", "Bader_charge_e": -1.17}]}, {"line": "Ga 2p", "atom": "Ga3", "which": "the Ga whose bonds the defect changes most, or one of several such, which is on or near a site of its own, 2.0 Å from the nearest part of the defect", "neighbours_in_r²SCAN": "2 O at 1.98 Å and 2 As at 2.56 Å", "Bader_charge_in_r²SCAN_e": 1.16, "against": "the line of Ga in the perfect crystal", "shift_eV": {"r²SCAN": 1.15, "HSE06": 1.22, "PBEsol": 1.02}, "agreement_between_methods": "The three methods agree on the sign. They span 0.20 eV, or 18% of their mean size.", "parts_in_r²SCAN_eV": {"initial_state": 0.77, "screening": 0.38}, "alignment_and_images_included_in_r²SCAN_eV": 0.25, "reference_sites_in_r²SCAN": [{"neighbours": "4 As at 2.45 Å", "Bader_charge_e": 0.67}]}, {"line": "As 3d", "atom": "As13", "which": "of the As at and around the defect, the one with the largest initial-state shift, which is on or near a site of its own, 3.8 Å from the nearest part of the defect", "neighbours_in_r²SCAN": "4 Ga at 2.44 to 2.56 Å", "Bader_charge_in_r²SCAN_e": -0.66, "against": "the line of As in the perfect crystal", "shift_eV": {"r²SCAN": 0.46, "HSE06": 0.47, "PBEsol": 0.43}, "agreement_between_methods": "The three methods agree on the sign. They span 0.04 eV, or 9% of their mean size.", "parts_in_r²SCAN_eV": {"initial_state": 0.51, "screening": -0.05}, "alignment_and_images_included_in_r²SCAN_eV": 0.24, "reference_sites_in_r²SCAN": [{"neighbours": "4 Ga at 2.45 Å", "Bader_charge_e": -0.67}]}], "structure_in_r²SCAN": {"shape": "One O lies 0.59 Å from a 4-fold site of As, with 3 Ga at 1.98 to 2.03 Å. One O lies 0.58 Å from a 4-fold site of As, with 3 Ga at 1.98 to 2.03 Å. Those two atoms are 3.08 Å apart.", "largest_force_eV_per_Å": 0.03, "triplet_above_the_closed_shell_at_this_structure_and_k_point_eV": 1.21, "references": {"O_As(+1)": "One O lies 0.49 Å from a 4-fold site of As, with 3 Ga at 2.02 Å."}, "primitive_cell_Å": ["2.8340 -2.8341 0.0000", "-2.8340 0.0000 -2.8340", "2.8340 2.8341 0.0000"], "supercell_matrix": [[3, 6, 3], [3, 0, 3], [3, 0, -3]], "nearest_image_Å": 17}, "run_times": ["r²SCAN relaxation in VASP, with core levels and a triplet's single point, 2 runs (216 atoms): 2,764 to 3,541 s each on 16 vCPUs (AMD EPYC).", "r²SCAN relaxation of the perfect cell in VASP, with core levels (216 atoms): 655 s on 16 vCPUs (AMD EPYC).", "r²SCAN single point in VASP, and its Bader charges in critic2, 3 runs (216 atoms): 820 to 1,327 s each on 16 vCPUs (AMD EPYC, Intel Xeon).", "r²SCAN single points without a core hole and with each, in VASP, from a semilocal warm-up, 5 runs (216 atoms): 730 to 1,996 s each on 16 vCPUs (AMD EPYC, Intel Xeon).", "HSE06 single point without a core hole, in VASP, from a semilocal warm-up, 5 runs (216 atoms): 1,531 to 3,657 s each on 16 vCPUs (AMD EPYC).", "HSE06 single point with a core hole, in VASP, from a semilocal warm-up, 6 runs (216 atoms): 1,613 to 2,988 s each on 16 vCPUs (AMD EPYC, Intel Xeon).", "PBEsol single points without a core hole and with each, in VASP, from a semilocal warm-up, 5 runs (216 atoms): 564 to 856 s each on 16 vCPUs (AMD EPYC).", "PBEsol single point without a core hole, in VASP, from a semilocal warm-up (216 atoms): 140 s on 16 vCPUs (Intel Xeon)."]}